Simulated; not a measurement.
{"formula": "W2MoSe6", "space_group": "P-6m2", "property": "point defect", "of": {"defect": "Se on Mo's site"}, "method": {"name": "DD-RSH-CAM supercell at one k-point, with the atoms held where r²SCAN+rVV10 left them after a search in PBEsol, and corrected for its size", "program": "VASP 6.6.1, with our DFT code for the band gap and the permittivities, and pydefect 0.10.1 for the correction"}, "notes": ["Charges from +2 to −2 were calculated, in a supercell of 81 atoms whose images lie 9.9 Å apart. There, at one mean-value k-point, away from Γ, VASP relaxed 17 defect structures with PBEsol, and then, with r²SCAN+rVV10, the best at each charge that the defect held. A relaxation stops, often at its first step in the second functional, once it is predicted to gain under 4 meV more in the first or 8 meV in the second, and that gain is counted. One that runs out of steps may have up to 50 meV left. The size correction (after Kumagai and Oba) uses a static permittivity of 5.6 to 14.7 by axis.", "Only the nearest neighbours are listed, so longer bonds may be left out.", "The remaining notes are on the crystal's structure and ground state.", "The gap in r²SCAN+rVV10 is typically 20 to 30% too narrow, by our tests."], "values": {"host_band_gap_eV": 1.55, "stable_charges": [1, 0, -1], "transition_levels": [{"charges": "+1/0", "above_valence_band_eV": 0.29, "below_conduction_band_eV": 1.26}, {"charges": "0/-1", "above_valence_band_eV": 0.77, "below_conduction_band_eV": 0.78}]}, "structure": {"cell": {"a": 3.301, "c": 20.302}, "sites": [["W", "2g", 0, 0, 0.3232], ["Mo", "1c", "1/3", "2/3", 0], ["Se", "2g", 0, 0, 0.0817], ["Se", "2h", "1/3", "2/3", 0.2412], ["Se", "2h", "1/3", "2/3", 0.4052]], "relaxed_in": "r²SCAN+rVV10", "starting_structure": "a calculated one from the Alexandria database"}, "ground_state": {"method": "r²SCAN+rVV10", "program": "our DFT code", "energy_above_hull_meV_per_atom": 11, "magnetic_order": "none"}, "notes_on_the_results": {"notes": ["VASP then ran DD-RSH-CAM on four of the defect's structures and on the perfect cell, with the atoms held. Those are the states that were stable in r²SCAN or might become so, and the hybrid hasn't tested any other charge. The valence-band top is the perfect cell's highest level, moved by r²SCAN's step from its k-point to the true top, and the gap of 1.5 eV is DD-RSH-CAM's by our DFT code. These values leave out spin–orbit coupling, which narrows the ground state's gap by 0.08 eV. DD-RSH-CAM's share of exact exchange falls from 100% at short range to 9% at long range, which is the inverse of the crystal's electronic permittivity, and is half way between at 0.4 Å. Where a band edge is made of d levels whose shell isn't full, DD-RSH-CAM's gap can be far too wide: by 1 to 3 eV in the monoxides from MnO to NiO (Liu et al., 2020, J. Phys.: Condens. Matter 32, 015502). In our tests it is 0.7 eV too wide in TiO₂, whose shell is empty, and in LiCoO₂, whose cobalt has no moment, it is 6.5 eV where HSE06 gives 4.2.", "As the Fermi level rises through the gap, the defect's charge goes from +1 to 0, then −1. (+1/0) lies 0.29 eV above the valence-band top and 1.26 eV below the conduction-band bottom. (0/−1) lies 0.77 eV above the valence-band top and 0.78 eV below the conduction-band bottom.", "Counting from the valence-band top, the study from r²SCAN+rVV10's energies, in HSE06's gap of 1.5 eV, has (+1/0) at 0.15 eV; (0/−1) at 0.70 eV; (−1/−2) at 1.27 eV. That puts (+1/0) 1.38 eV, (0/−1) 0.83 eV and (−1/−2) 0.26 eV below HSE06's conduction-band bottom.", "At a charge of +1, with one unpaired electron and 80% of the atoms' spin on three Mo and two Se, it has 4 Se at 2.52 Å and 2 Mo at 2.71 Å, where Mo had 6 Se at 2.53 Å (of which 2 Se are now 3.14 Å away), and lies 0.8 Å off the site. At a charge of 0, it has 4 Se at 2.52 Å and 2 Mo at 2.74 Å, where Mo had 6 Se at 2.53 Å (of which 2 Se are now 3.15 Å away), and lies 0.7 Å off the site. At a charge of −1, with one unpaired electron and 60% of the atoms' spin on two Mo, it has 4 Se at 2.52 Å and 2 Mo at 2.75 Å, where Mo had 6 Se at 2.53 Å (of which 2 Se are now 3.16 Å away), and lies 0.7 Å off the site.", "The remaining notes are on the crystal's structure and ground state.", "The crystal lies 11 meV per atom above another structure of this formula, one from our own calculations in space group Cmcm."], "on_the_method": {"known_error": "This sort of defect wasn't checked systematically, but donors' levels deeper than 0.1 eV were 0.4 eV from measured ones on average, and anion vacancies' 0.2 eV."}}, "run_times": {"this_property": ["Our DFT code, r²SCAN DFPT permittivity and Born charges with their ground state (9 atoms, 200 k-points, further k-points of its own for the field's response): 32 s on 16 vCPUs (AMD EPYC).", "Our DFT code, RPA@r²SCAN dielectric matrix at one q-point with its ground state (9 atoms, 9 k-points, 799 empty bands, 150 eV screening cutoff): 41 s on 16 vCPUs (Intel Xeon).", "Our DFT code, DD-RSH-CAM single point (9 atoms, 128 k-points): 56 s on 16 vCPUs (Intel Xeon).", "Our DFT code, DD-RSH-CAM's screened stand-in single point with band energies (9 atoms, 128 k-points, bands at 3 k-points): 97 s on 16 vCPUs (Intel Xeon).", "Our DFT code, r²SCAN single point, 2 runs (9 atoms): 13 s (98 k-points) and 17 s (242 k-points) on 4 vCPUs (AMD EPYC).", "Our DFT code, r²SCAN single point with band energies, 2 runs (9 atoms, 98 k-points): 18 s (bands at 23 k-points) and 23 s (bands at 47 k-points) on 4 vCPUs (AMD EPYC).", "Our DFT code, HSE06 single point with band energies (9 atoms, 128 k-points, bands at 3 k-points): 95 s on 16 vCPUs (Intel Xeon).", "Our DFT code, r²SCAN single point with band energies (9 atoms, 162 k-points, bands at 4 k-points): 18 s on 4 vCPUs (Intel Xeon).", "Our DFT code, r²SCAN DFPT Γ-point phonons, permittivity and Born charges with their ground state (9 atoms, 200 k-points, further k-points of its own for the field's response): 99 s on 16 vCPUs (Intel Xeon).", "pydefect, finite-size charge corrections, 19 runs: 2 to 4 s each on 4 vCPUs, summing to 47 s.", "Its runs, timed or not, include those on the perfect crystal, and the semilocal search for the defect's structures."]}}